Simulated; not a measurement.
{"formula": "LaHfNbIr2", "space_group": "I-4m2", "property": "Bader charges", "method": {"name": "r²SCAN, with Bader's analysis of the density", "program": "our DFT code", "known_error": "In our tests on over 100 crystals, our DFT code's and VASP's mean charges of an element differed by 0.01 e in the median, and by about 0.3 e at most, in perchlorates, where our DFT code's match a calculation with all the electrons."}, "notes": ["A Bader charge is not an oxidation state: in a salt it's usually smaller, and in an alloy it also counts how the atoms share the space.", "Our own script averages the atoms' charges, and gives any maximum of the density on a bond between two like atoms of a non-metal or metalloid to those atoms.", "Electrons between the atoms, as in an electride, count as an atom's unless the density has a maximum there.", "The values leave out spin–orbit coupling."], "structure": {"cell": {"a": 4.504, "c": 10.736}, "sites": [["La", "2a", 0, 0, 0], ["Hf", "2c", 0, 0.5, 0.25], ["Nb", "2d", 0, 0.5, 0.75], ["Ir", "4e", 0, 0, 0.376]], "relaxed_in": "r²SCAN", "starting_structure": "a calculated one from the Alexandria database"}, "values": {"mean_charges_e": {"La": 1.49, "Hf": 1.49, "Nb": 1.06, "Ir": -2.02}, "mean_basin_volumes_Å3": {"La": 22.4, "Hf": 14.6, "Nb": 16.0, "Ir": 28.0}}, "ground_state": {"method": "r²SCAN", "program": "our DFT code", "energy_above_hull_meV_per_atom": 17, "magnetic_order": "none"}, "run_times": {"this_property": ["Our DFT code, r²SCAN single point with Bader charges (5 atoms, 864 k-points): 31 s on 4 vCPUs (AMD EPYC)."]}}